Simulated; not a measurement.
{"material": "amorphous SiO₂/largely crystalline HfO₂ with an oxide layer of 75% Al and 25% Ag", "family": "dipole layers between amorphous silica and largely crystalline hafnia", "design": {"dopant": "Al", "codopant": "Ag", "share": 25}, "added_cations_1e14_per_cm2": {"Ag": 1.81, "Al": 5.44}, "method": "Learned potentials made this structure. NEP89 quenched the two films, and PET-MAD relaxed them, and then, with every mass set to 25 u, melted the middle of the stack at 5000 K, held it at 3200 K for 4.5 ps, cooled it to 1400 K in 9 ps and then to 100 K, and relaxed it. r²SCAN at 500 eV (PAW, Γ point, dipole correction) then relaxed it for up to 12 steps, towards 0.12 eV/Å. Atoms tagged 0 stayed where the potentials put them, and those tagged 2 moved as one body. The undoped stacks' and crystalline oxides' values were calculated beforehand in the DFT code, with the same PAW files. A threshold shift is the vacuum step of a blank, which is the same stack with a layer of HfO₂, less this stack's.", "check_against_measurements": "This method missed its check: for six elements, differences between mean shifts were 0.32 V off, where 0.25 was allowed and predicting no change gives 0.44. That supports a large change's direction, and not its size. The other quantities are unchecked. No measured shift was compared for Ag. Measured with Al alone, in other stacks: +40 mV for each 10¹⁴/cm² (Suarez-Segovia et al., IEEE Electron Device Letters), and +0.12 V for 0.56 nm of its oxide (Zheng et al., IEEE Transactions on Electron Devices, 2022).", "limits": "There is no silicon channel, gate metal or fixed charge, and the layer was put at the interface by hand. The potentials have no explicit long-range electrostatics. PET-MAD's energies favour large dipoles more than r²SCAN's do, so it probably exaggerates differences between layers. The slab's free faces can set its gap. The melt's height is fixed by an assumed volume for each oxide, which the added thickness mostly repeats.", "note": "This is one small glass. Its step scatters from glass to glass by 0.6 to 1.2 V, depending on the layer, so only the mean of many is a prediction. A state's shares are as the DFT code divides it among the atoms, and another division would give other shares.", "zero_of_the_shifts": "The blank only adds HfO₂ to HfO₂, which should shift nothing, yet its vacuum step lies 0.26 ± 0.05 V from that of the stack with no layer, for an unknown cause. So the zero of these shifts is unsure by about that much, and those from the blank were mostly more negative than the measured ones.", "threshold_shift_of_all_cells_V": {"mean": -0.353, "standard_error": 0.078, "cells": 125, "mean_from_the_stack_with_no_layer": -0.095}, "r2SCAN": {"vacuum_step_hafnia_less_silica_eV": -0.841, "slab_gap_eV": 3.389, "highest_filled_state_shares": {"O": 0.52, "Si": 0.0, "Hf": 0.02, "Al": 0.01, "Ag": 0.44}, "lowest_empty_state_shares": {"O": 0.51, "Si": 0.09, "Hf": 0.17, "Al": 0.05, "Ag": 0.18}, "threshold_shift_V": -0.819, "largest_force_left_eV_per_angstrom": 0.103, "dopants": {"Ag": {"effective_coordination_number": 2.08, "oxygen_bond_angstrom": 2.19, "share_of_its_oxygens_on_Si": 0.4, "share_of_its_oxygens_on_Hf": 0.4}, "Al": {"effective_coordination_number": 4.26, "oxygen_bond_angstrom": 1.817, "share_of_its_oxygens_on_Si": 0.05, "share_of_its_oxygens_on_Hf": 0.85}}, "Si_O_Si_bridges": 46, "oxygens_on_one_Si": 4, "O_O_bonds": 0}, "structure_from_the_learned_potentials": {"cell_angstrom": [10.5, 10.5, 28.0], "elements": "O O O O O O Si O O O O Si O Si O O O O O O Si Si O O O Si O O Si Si O O Si O O O Si Si O O O Si O Si O Si O O O O O Si Si Si O O Si Si O Si O Si O Si O O O Si O O O Si O Hf Hf O O Hf O Hf Hf O O Hf O O Hf O O O O O Hf Hf Hf O O O O O O Hf O Hf O O O Hf O Hf O Hf Hf Hf O O Hf O O O O O O Hf O O O O O O O O Hf O O O Hf Hf O O Hf Hf O O Al O O O O Ag Al O O O Ag Al Al Al O Al O O", "tags": "011100101001001010101011100101000010110010110100011001110010010011011101122211221122222221111111222122221222111221111121211112221121122121222111111111111111111111", "positions_angstrom": [[5.513, 0.102, 5.315], [9.727, 0.692, 9.661], [0.216, 6.509, 11.875], [6.337, 7.12, 10.009], [1.048, 9.253, 6.078], [4.401, 6.578, 8.203], [4.334, 3.585, 9.414], [0.268, 1.223, 5.274], [7.064, 3.267, 11.316], [9.171, 1.807, 7.26], [7.974, 6.078, 5.145], [5.693, 2.607, 11.679], [6.774, 4.021, 6.124], [9.333, 6.546, 7.887], [8.17, 0.17, 11.76], [2.059, 8.61, 8.392], [9.768, 8.84, 10.868], [5.366, 3.629, 8.205], [9.397, 6.568, 9.525], [2.837, 3.448, 8.765], [5.131, 7.689, 9.107], [8.251, 4.642, 5.924], [4.375, 4.937, 10.325], [8.122, 6.995, 11.859], [4.801, 3.698, 12.627], [6.03, 10.327, 8.329], [4.247, 4.987, 6.161], [6.403, 0.07, 9.867], [10.263, 1.562, 8.412], [2.48, 8.439, 9.972], [8.074, 7.434, 7.332], [4.642, 2.486, 5.906], [9.298, 1.867, 5.64], [9.106, 3.44, 5.202], [0.15, 0.613, 12.199], [2.879, 0.58, 5.814], [6.6, 10.414, 11.482], [1.647, 5.917, 11.332], [4.71, 0.629, 7.788], [7.489, 8.835, 5.219], [5.785, 1.066, 12.268], [4.408, 0.924, 6.198], [2.104, 6.881, 10.161], [1.277, 1.904, 12.394], [7.22, 0.104, 7.275], [4.448, 5.13, 11.931], [5.75, 8.758, 8.092], [9.016, 5.047, 7.313], [2.831, 7.26, 6.258], [1.782, 2.097, 10.854], [2.371, 1.145, 13.31], [1.318, 0.357, 6.194], [1.547, 7.996, 6.984], [1.574, 3.274, 9.773], [5.523, 6.286, 12.316], [1.219, 4.573, 10.606], [7.268, 7.373, 5.899], [4.265, 6.544, 6.581], [6.248, 8.897, 11.998], [5.257, 3.793, 6.593], [1.049, 0.831, 7.731], [6.543, 7.332, 11.605], [5.643, 7.14, 5.939], [7.098, 10.354, 5.663], [4.682, 2.373, 10.393], [4.102, 8.496, 10.054], [0.276, 7.023, 7.267], [9.603, 10.449, 11.091], [6.135, 1.796, 18.429], [0.197, 3.028, 8.941], [8.124, 0.929, 5.002], [9.503, 7.245, 11.035], [5.188, 7.198, 18.778], [0.405, 1.78, 22.568], [0.406, 7.035, 22.566], [5.658, 2.933, 22.99], [1.155, 0.04, 15.125], [7.312, 6.645, 18.972], [9.16, 8.184, 22.991], [9.157, 9.62, 21.462], [0.62, 6.123, 18.952], [2.987, 8.438, 13.926], [2.151, 8.182, 22.992], [7.405, 7.036, 22.571], [7.405, 0.531, 20.981], [3.905, 0.53, 20.979], [2.156, 4.369, 21.469], [5.656, 8.184, 22.998], [9.156, 5.742, 22.94], [5.328, 9.926, 19.21], [3.492, 2.522, 17.187], [2.184, 9.675, 19.425], [1.514, 9.522, 13.235], [1.622, 3.195, 17.644], [2.803, 1.226, 15.543], [7.456, 8.483, 18.095], [7.409, 3.257, 21.175], [3.906, 5.782, 20.984], [0.409, 5.773, 20.987], [4.364, 0.258, 14.914], [0.407, 3.248, 21.177], [3.905, 7.033, 22.571], [5.653, 0.493, 22.936], [2.155, 9.618, 21.461], [0.726, 3.264, 13.033], [0.406, 8.497, 21.168], [2.159, 5.74, 22.941], [5.657, 4.373, 21.465], [8.657, 10.245, 16.765], [4.044, 5.543, 18.758], [3.528, 8.228, 16.435], [5.655, 9.621, 21.467], [9.16, 4.371, 21.468], [7.503, 0.152, 18.599], [5.784, 4.582, 19.28], [9.249, 9.784, 19.397], [3.47, 6.591, 15.29], [0.337, 4.927, 17.372], [2.154, 2.93, 22.997], [2.067, 1.85, 19.181], [3.906, 3.256, 21.18], [1.589, 5.958, 14.746], [9.499, 7.223, 16.261], [4.117, 1.277, 18.786], [2.186, 4.535, 19.251], [9.155, 0.49, 22.935], [3.907, 8.504, 21.182], [0.405, 0.524, 20.983], [9.008, 4.553, 19.424], [9.44, 7.171, 18.904], [7.405, 5.783, 20.987], [9.784, 5.152, 14.79], [3.706, 8.711, 18.403], [9.156, 2.932, 22.994], [5.654, 5.742, 22.939], [2.92, 5.646, 12.371], [7.406, 1.787, 22.564], [0.568, 0.354, 18.942], [7.405, 8.504, 21.18], [2.154, 0.488, 22.933], [3.905, 1.783, 22.565], [7.719, 3.335, 18.411], [3.8, 5.397, 16.79], [8.767, 1.7, 18.846], [9.258, 8.523, 17.641], [0.534, 1.485, 17.204], [0.382, 9.352, 17.486], [1.912, 9.289, 11.203], [7.601, 5.627, 17.36], [8.567, 3.863, 9.982], [0.826, 4.257, 14.49], [0.112, 8.322, 13.852], [2.425, 7.062, 18.737], [1.724, 3.153, 15.535], [7.089, 7.448, 15.791], [10.468, 6.869, 14.799], [4.34, 9.053, 14.905], [9.151, 5.108, 16.494], [3.466, 0.05, 17.393], [10.344, 0.08, 16.291], [8.582, 3.443, 16.704], [5.226, 7.524, 14.733]]}, "structure_after_r2SCAN": {"cell_angstrom": [10.5, 10.5, 28.0], "elements": "O O O O O O Si O O O O Si O Si O O O O O O Si Si O O O Si O O Si Si O O Si O O O Si Si O O O Si O Si O Si O O O O O Si Si Si O O Si Si O Si O Si O Si O O O Si O O O Si O Hf Hf O O Hf O Hf Hf O O Hf O O Hf O O O O O Hf Hf Hf O O O O O O Hf O Hf O O O Hf O Hf O Hf Hf Hf O O Hf O O O O O O Hf O O O O O O O O Hf O O O Hf Hf O O Hf Hf O O Al O O O O Ag Al O O O Ag Al Al Al O Al O O", "tags": "011100101001001010101011100101000010110010110100011001110010010011011101122211221122222221111111222122221222111221111121211112221121122121222111111111111111111111", "positions_angstrom": [[5.513, 0.102, 5.315], [9.654, 0.654, 9.597], [0.274, 6.495, 11.801], [6.345, 7.096, 9.978], [1.048, 9.253, 6.078], [4.401, 6.578, 8.203], [4.337, 3.571, 9.416], [0.268, 1.223, 5.274], [7.032, 3.215, 11.345], [9.171, 1.807, 7.26], [7.974, 6.078, 5.145], [5.662, 2.544, 11.696], [6.774, 4.021, 6.124], [9.333, 6.546, 7.887], [8.116, 0.142, 11.733], [2.059, 8.61, 8.392], [9.692, 8.793, 10.807], [5.366, 3.629, 8.205], [9.416, 6.524, 9.508], [2.837, 3.448, 8.765], [5.131, 7.691, 9.105], [8.251, 4.642, 5.924], [4.374, 4.906, 10.351], [8.149, 6.908, 11.827], [4.789, 3.639, 12.642], [6.03, 10.327, 8.329], [4.247, 4.987, 6.161], [6.37, 0.054, 9.872], [10.263, 1.562, 8.412], [2.486, 8.39, 9.962], [8.074, 7.434, 7.332], [4.642, 2.486, 5.906], [9.298, 1.867, 5.64], [9.106, 3.44, 5.202], [0.072, 0.493, 12.102], [2.879, 0.58, 5.814], [6.548, 10.361, 11.484], [1.726, 5.884, 11.347], [4.71, 0.629, 7.788], [7.489, 8.835, 5.219], [5.729, 1.003, 12.276], [4.408, 0.924, 6.198], [2.22, 6.8, 10.152], [1.2, 1.741, 12.325], [7.22, 0.104, 7.275], [4.497, 5.081, 11.953], [5.75, 8.758, 8.092], [9.016, 5.047, 7.313], [2.831, 7.26, 6.258], [1.781, 1.97, 10.81], [2.24, 0.975, 13.277], [1.318, 0.357, 6.194], [1.547, 7.996, 6.984], [1.608, 3.216, 9.804], [5.615, 6.194, 12.284], [1.341, 4.491, 10.701], [7.268, 7.373, 5.899], [4.265, 6.544, 6.581], [6.26, 8.827, 11.979], [5.257, 3.793, 6.593], [1.049, 0.831, 7.731], [6.58, 7.274, 11.57], [5.643, 7.14, 5.939], [7.098, 10.354, 5.663], [4.672, 2.346, 10.387], [4.107, 8.502, 10.055], [0.276, 7.023, 7.267], [9.51, 10.394, 11.01], [5.68, 1.404, 18.196], [0.193, 3.014, 9.0], [8.124, 0.929, 5.002], [9.518, 7.192, 11.002], [4.74, 6.794, 18.581], [-0.049, 1.368, 22.334], [-0.048, 6.623, 22.333], [5.204, 2.521, 22.756], [0.818, -0.191, 14.951], [6.857, 6.31, 18.742], [8.705, 7.772, 22.757], [8.702, 9.208, 21.229], [0.175, 5.761, 18.737], [2.671, 8.197, 13.768], [1.696, 7.77, 22.759], [6.951, 6.624, 22.338], [6.951, 0.119, 20.748], [3.45, 0.118, 20.746], [1.701, 3.957, 21.236], [5.202, 7.772, 22.765], [8.702, 5.33, 22.706], [4.869, 9.536, 18.995], [3.072, 2.211, 17.073], [1.733, 9.27, 19.203], [1.195, 9.279, 13.158], [1.13, 2.822, 17.472], [2.529, 0.933, 15.439], [7.002, 8.127, 17.867], [6.955, 2.845, 20.941], [3.451, 5.37, 20.751], [-0.046, 5.361, 20.753], [4.113, -0.068, 14.876], [-0.047, 2.836, 20.944], [3.451, 6.621, 22.337], [5.198, 0.081, 22.703], [1.7, 9.206, 21.228], [0.531, 3.079, 12.884], [-0.049, 8.085, 20.934], [1.704, 5.328, 22.707], [5.203, 3.961, 21.232], [8.245, 9.881, 16.526], [3.609, 5.131, 18.506], [3.144, 7.869, 16.24], [5.201, 9.209, 21.233], [8.705, 3.959, 21.235], [7.044, -0.214, 18.351], [5.313, 4.147, 19.05], [8.812, 9.39, 19.142], [3.143, 6.253, 15.046], [-0.129, 4.581, 17.156], [1.699, 2.518, 22.764], [1.609, 1.463, 18.999], [3.452, 2.844, 20.947], [1.21, 5.701, 14.581], [9.026, 6.904, 16.053], [3.669, 0.899, 18.627], [1.73, 4.159, 19.027], [8.7, 0.078, 22.701], [3.452, 8.092, 20.948], [-0.049, 0.111, 20.749], [8.58, 4.131, 19.19], [8.997, 6.798, 18.688], [6.95, 5.371, 20.753], [9.406, 4.859, 14.598], [3.262, 8.316, 18.205], [8.702, 2.52, 22.761], [5.2, 5.33, 22.706], [2.981, 5.625, 12.452], [6.952, 1.375, 22.33], [0.136, -0.037, 18.714], [6.95, 8.092, 20.946], [1.7, 0.076, 22.7], [3.45, 1.371, 22.332], [7.258, 2.968, 18.175], [3.448, 5.047, 16.522], [8.291, 1.324, 18.623], [8.819, 8.197, 17.46], [0.049, 1.138, 17.021], [-0.033, 8.984, 17.236], [1.809, 9.192, 11.15], [7.156, 5.277, 17.155], [8.718, 3.6, 10.217], [0.47, 3.994, 14.38], [-0.236, 8.096, 13.776], [1.991, 6.665, 18.505], [1.324, 2.86, 15.417], [6.894, 7.148, 15.326], [10.082, 6.588, 14.648], [4.013, 8.741, 14.798], [8.693, 4.755, 16.279], [2.992, -0.293, 17.219], [9.939, -0.268, 16.063], [8.118, 3.09, 16.464], [4.906, 7.229, 14.597]]}, "run_times": ["melt and quench of 2 cells with the learned potential PET-MAD, 64 runs (162 atoms): 2,179 to 6,500 s each on 4 vCPUs (AMD EPYC, Intel Xeon).", "r²SCAN relaxation, 127 runs (162 atoms): 92 to 948 s each on 16 vCPUs (AMD EPYC, Intel Xeon).", "HSE06 single point, 4 runs (162 atoms): 328 to 1,134 s each on 16 vCPUs (AMD EPYC, Intel Xeon)."]}